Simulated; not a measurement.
{"formula": "C11H14N2O5", "space_group": "P-1", "property": "orbital make-up of the electronic states", "method": {"name": "r²SCAN+rVV10, with Löwdin's projections of the states", "program": "our DFT code", "known_error": "In our tests on 61 crystals, our DFT code and VASP agreed within 0.05 eV on a centre and 1 point on a share nine times in ten, but another choice of orbitals often changes a share by 10 to 60% of itself, and typically moves a centre by 0.1 eV, or by 0.3 for an early metal's d and 0.7 for a metal's p."}, "notes": ["Our DFT code projects the states on free atoms' orbitals, made orthogonal by Löwdin's method, and our own script averages over energy, so counts and shares are approximate.", "A shell's centre is the mean energy of the middle 80% of its filled states, over all its element's atoms, and its marks are the means around their 10% and 90% points. Its count includes its share of the bonds, so a formally empty shell has one too.", "What a shell has below the lowest energy that is counted, as in the 2s bands of N, O and F, is left out, so its count can be short.", "Energies are from the valence-band top, and states are counted down to −12 eV. A shell may have gaps between its marks, so its centre is a mean and needn't be a level. Weight in a distant band can pull a mark far out, and the centre too.", "The shares of the highest filled and the lowest empty state are means over any states that are degenerate with them. Those within 0.3 eV can differ, since a flatter band nearby can outweigh that state.", "The rest of the states lies in shells that aren't named, such as most elements' outer s, or in no orbital, as between the atoms.", "The remaining notes are on the crystal's structure and ground state.", "In a crystal of molecules, the gap in r²SCAN+rVV10 was typically 35 to 45% narrower than by G₀W₀ in our tests."], "structure": {"cell": {"a": 4.993, "b": 9.942, "c": 11.937, "alpha": 92.87, "beta": 99.21, "gamma": 92.46}, "sites": [["C", "2i", 0.0241, 0.2429, 0.0601], ["C", "2i", 0.2477, 0.3698, 0.9298], ["C", "2i", 0.2516, 0.0332, 0.6047], ["C", "2i", 0.2653, 0.5461, 0.3893], ["C", "2i", 0.3357, 1.0049, 0.8153], ["C", "2i", 0.3362, 0.4265, 0.3391], ["C", "2i", 0.3741, 0.4535, 0.7656], ["C", "2i", 0.3776, 0.6677, 0.363], ["C", "2i", 0.401, 0.0871, 0.7191], ["C", "2i", 0.4378, 0.3302, 0.7137], ["C", "2i", 0.484, 0.5745, 0.7393], ["H", "2i", 0.0339, 0.0266, 0.6069], ["H", "2i", -0.0191, 0.2975, 0.1363], ["H", "2i", 0.1609, 0.6376, 0.0682], ["H", "2i", 0.2226, 0.2007, 0.0786], ["H", "2i", 0.1312, 0.8382, 0.9643], ["H", "2i", 0.1257, 0.5448, 0.4496], ["H", "2i", 0.1168, 1.0008, 0.8156], ["H", "2i", 0.2881, 0.0972, 0.5365], ["H", "2i", 0.3131, 0.9316, 0.5861], ["H", "2i", 0.3238, 0.7601, 0.4036], ["H", "2i", 0.379, 0.9042, 0.2793], ["H", "2i", 0.4347, 0.6674, 0.7803], ["H", "2i", 0.4396, 0.049, 0.8971], ["H", "2i", 0.3986, 0.9023, 0.8027], ["O", "2i", 0.0465, 0.3027, 0.431], ["O", "2i", 0.1883, 0.4512, 0.8389], ["O", "2i", 0.3107, 0.2212, 0.7442], ["O", "2i", 0.2935, 0.1947, 0.3266], ["O", "2i", 0.4788, 0.3418, 0.9674], ["N", "2i", 0.0222, 0.3309, 0.9674], ["N", "2i", 0.2184, 0.3005, 0.3674]], "relaxed_in": "r²SCAN+rVV10", "starting_structure": "a measured one from the Crystallography Open Database"}, "values": {"filled_shells": {"C 2p": {"electrons_per_atom": 2.7, "centre_eV": -4.85, "lower_mark_eV": -8.9, "upper_mark_eV": -1.5}, "H 1s": {"electrons_per_atom": 0.7, "centre_eV": -4.99, "lower_mark_eV": -9.3, "upper_mark_eV": -2.6}, "O 2p": {"electrons_per_atom": 4.4, "centre_eV": -3.75, "lower_mark_eV": -8.4, "upper_mark_eV": -1.0}, "N 2p": {"electrons_per_atom": 2.7, "centre_eV": -5.94, "lower_mark_eV": -9.1, "upper_mark_eV": -0.5}}, "shares_within_0.3_eV_of_the_valence_band_top_percent": {"C 2p": 50, "O 2p": 36, "N 2p": 10, "H 1s": 2, "the rest": 2}, "shares_within_0.3_eV_of_the_conduction_band_bottom_percent": {"O 2p": 44, "N 2p": 26, "C 2p": 26, "the rest": 3}, "shares_of_the_highest_filled_state_percent": {"C 2p": 59, "O 2p": 35, "N 2p": 3, "H 1s": 1, "the rest": 2}, "shares_of_the_lowest_empty_state_percent": {"O 2p": 44, "C 2p": 26, "N 2p": 26, "H 1s": 1, "the rest": 3}}, "ground_state": {"method": "r²SCAN+rVV10", "program": "our DFT code", "energy_above_hull_meV_per_atom": 293, "magnetic_order": "none"}, "notes_on_the_results": {"notes": ["The remaining notes are on the crystal's structure and ground state.", "Its volume ends 11% smaller than in the measured structure from which it began. The calculation leaves out thermal and zero-point expansion."]}, "run_times": {"this_property": ["Our DFT code, r²SCAN+rVV10 single point with density of states (64 atoms, 45 k-points, 330-point k-mesh for the density of states): 80 s on 16 vCPUs (AMD EPYC)."]}}